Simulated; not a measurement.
{"formula": "Rb3PuO4(OH)2·H2O", "space_group": "P2_1/c", "property": "magnetic ground state among collinear orders", "method": {"name": "r²SCAN+U (U = 1 eV on Pu)", "program": "dft", "known_error": "Our tests don't give its error for the magnetic order of a compound of Np or Pu, and it can choose the wrong order, or give one to a crystal that really has none."}, "notes": ["The moments are spins alone, and a site's is that within a sphere whose radius is about 0.4 of its atom's shortest bond.", "A label such as O3 counts that element's sites, in the structure's order.", "The values with spin–orbit coupling rest on a further run, with no atom moved and the spins started along c. All the others leave it out. A small change in an actinide's spin doesn't show that the coupling matters little.", "The moments on plutonium are the spins alone, without the orbital moment, which opposes the spin and is usually as large or larger. The real moments on plutonium, and their order, may be quite different, or they may vanish.", "With spin–orbit coupling a gap in r²SCAN+U is usually too narrow, so it needn't be nearer the real one than the gap without."], "caution": "Some of these results are doubtful; see the notes after them.", "structure": {"cell": {"a": 6.418, "b": 11.245, "c": 13.504, "beta": 116.8}, "sites": [["Rb", "4e", 0.0092, 0.2206, 0.2439], ["Rb", "4e", 0.2612, 0.6222, 0.0537], ["Rb", "4e", 0.4584, 0.5397, 0.632], ["Pu", "4e", 0.3707, 0.2053, 0.5923], ["O", "4e", 0.0465, 0.1663, 0.0088], ["O", "4e", 0.0613, 0.0191, 0.8622], ["O", "4e", 0.1994, 0.1094, 0.6417], ["O", "4e", 0.2588, 0.1168, 0.4597], ["O", "4e", 0.3134, 0.5736, 0.8234], ["O", "4e", 0.4583, 0.6983, 0.457], ["O", "4e", 0.4852, 0.2089, 0.2259], ["H", "4e", 0.0137, 0.1123, 0.056], ["H", "4e", 0.0611, 0.0776, 0.9185], ["H", "4e", 0.0802, 0.5399, 0.708], ["H", "4e", 0.2988, 0.5134, 0.8712]], "relaxed_in": "r²SCAN+U (U = 1 eV on Pu)", "starting_structure": "a calculated one from the Materials Project"}, "values": {"magnetic_order": "ferromagnetic", "kind_of_order_is_decided_in_this_method": false, "net_moment_μB_per_formula_unit": 1.0, "magnetisation_T": 0.054, "site_moments_μB": {"Pu": 0.99, "O3": -0.05, "O4": -0.05, "O6": -0.05, "O7": -0.05}, "with_spin_orbit": {"sizes_of_spin_moments_μB": {"Pu": 0.94}, "net_spin_moment_μB_per_formula_unit": 0.96}, "without_it_on_the_same_k_points": {"sizes_of_spin_moments_μB": {"Pu": 0.99}, "net_spin_moment_μB_per_formula_unit": 1.0}, "list_of_orders": [{"order": "spins opposed in all of the Pu–Pu pairs at 5.83 Å, all at 6.28 Å and none at 6.79 Å", "energy_meV_per_magnetic_atom": -0.1}, {"order": "spins opposed in all of the Pu–Pu pairs at 5.83 Å, all at 6.28 Å and all at 6.79 Å", "energy_meV_per_magnetic_atom": -0.1}, {"order": "spins opposed in all of the Pu–Pu pairs at 5.83 Å, none at 6.28 Å and all at 6.79 Å", "energy_meV_per_magnetic_atom": 0.0}, {"order": "spins opposed in all of the Pu–Pu pairs at 5.83 Å, all at 6.28 Å and half at 6.79 Å", "energy_meV_per_magnetic_atom": 0.0}, {"order": "parallel spins", "energy_meV_per_magnetic_atom": 0}]}, "ground_state": {"method": "r²SCAN+U", "program": "dft", "energy_above_hull_meV_per_atom": 0}, "notes_on_the_results": {"notes": ["By their coarse meshes of k-points, the list's energies can be several meV off.", "The lowest orders that were compared lie within 1 meV per magnetic atom of each other, so in this method the crystal would order only below about 10 K, if at all, unless other pairs of spins couple more strongly.", "The magnetic order is undecided, since the lowest states are too close to rank with confidence. One of them has opposed spins and no net moment, and the values are for another.", "No state is clearly lower than this one, of those found from 14 collinear starts. The list's distances and energies, per Pu, are from rougher runs with fewer k-points, on the structure relaxed from parallel spins. With the full k-points, and relaxed only where that promised a gain, the best other state lies 0.1 meV per Pu lower. That is so slight that parallel spins are shown by convention. In the rougher runs, an opposed order at 0.0 meV per Pu has a gap in r²SCAN+U that is 0.08 eV wider than parallel spins'. The list leaves out further states, from 0.0 up.", "The electrons with a U may settle in several states, and this is the lowest that a search found in this cell.", "The ground state's band edges weren't searched for again with spin–orbit coupling, so its gap with that may be too wide."]}}